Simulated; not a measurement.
{"formula": "Na2Se", "space_group": "Fm-3m", "property": "an insulator's quasiparticle gap, as photoemission measures it", "method": {"name": "G₀W₀, starting from the crystal as relaxed in r²SCAN+rVV10", "program": "dft", "settings": {"start": "PBE"}, "as_run": ["G₀W₀ from PBE, by the DFT code, on the structure that r²SCAN+rVV10 relaxed in the DFT code, with the screening's full dependence on frequency and without spin–orbit coupling or phonons."], "by_quantity": ["band gap, least direct gap: G₀W₀ from PBE"], "in_general": "One step of many-body perturbation theory corrects a starting functional's band edges for screened exchange and correlation. Excitons, phonons and spin–orbit coupling, which usually lower absorption edges, are left out. Started from r²SCAN it averaged 0.1 eV above 24 simple solids' measured gaps, and started from HSE06 0.3, scattering by 0.2. From r²SCAN, shallow filled d levels left gaps too narrow, by 1.4 eV in CuCl and 0.5 in ZnO, probably partly because our basis is incomplete. The DFT code calculates the quasiparticle levels. Our own scripts extrapolate them in plane waves and k-points, interpolate the corrections onto the crystal's denser bands, and for heavy atoms may estimate spin–orbit coupling from its effect in r²SCAN.", "caveats": ["One step of GW depends on its start. From PBE it usually leaves gaps too narrow, most with shallow filled d levels, or where it more than doubles PBE's gap."]}, "notes": ["G₀W₀ from PBE, by the DFT code, on the structure that r²SCAN+rVV10 relaxed in the DFT code, with the screening's full dependence on frequency and without spin–orbit coupling or phonons."], "values": {"band_gap_by_G₀W₀_from_PBE_in_eV": 3.84, "least_direct_gap_by_G₀W₀_from_PBE_in_eV": 3.84, "excess_of_the_least_direct_gap_over_the_band_gap_by_G₀W₀_from_PBE_in_eV": 0}, "structure": {"cell": {"a": 6.751}, "sites": [["Na", "8c", 0.25, 0.25, 0.25], ["Se", "4a", 0, 0, 0]], "relaxed_in": "r²SCAN+rVV10", "starting_structure": "a measured one from the Crystallography Open Database"}, "notes_on_the_results": {"notes": ["Band gap by G₀W₀: 3.84 eV, direct, at Γ. Other k-points, in another valley or along a flat band, lie so near an edge in energy that whether the gap is direct is too close to tell. Taken at face value, the valence band is 0.02 eV lower at a point near k = (0.22, 0.22, 0) than at Γ. Here k is in the reciprocal axes of the conventional cell.", "In PBE, G₀W₀'s two edge states lie 2.13 eV apart. With bare exact exchange in place of PBE's exchange and correlation they would lie 8.4 eV apart, so screening takes back 4.5 eV. The quasiparticles' weights Z are 0.75 at the top and 0.81 at the bottom.", "Convergence: 128 k-points, with the screening and the empty bands cut off at 100 eV, give an unconverged 3.63 eV. Extrapolating the mesh, from 64 and 128 points, changes that by +0.02 eV. Extrapolating the basis, by runs with harder PAW files and cutoffs of up to 400 eV on a coarser mesh, and by a remainder that is fitted to higher cutoffs in small cells, changes it by +0.19 eV. The numerical error is about ±0.06 eV, mostly from the basis.", "Spin–orbit coupling narrows r²SCAN's gap by 0.11 eV."], "on_the_method": {"caveats": ["The numerical error is about ±0.06 eV, mostly from the basis."], "uncertainty_of_the_calculation": {"band gap": "0.06 eV"}}}, "run_times": {"this_calculation": ["G₀W₀@PBE quasiparticle energies with their ground state, 7 runs (3 atoms): from 3 s (2×2×2 k-mesh, 192 bands, 100 eV screening cutoff) to 4.5 min (2×2×2 k-mesh, 1,414 bands, 400 eV screening cutoff) on 4 vCPUs, summing to 6.5 min.", "r²SCAN+rVV10 single point with band energies (3 atoms, 5×5×5 k-mesh, bands at 9 k-points): 2 s on 4 vCPUs (Intel Xeon).", "r²SCAN single point, 2 runs (3 atoms): 1 s (5×5×5 k-mesh) and 2 s (8×8×8 k-mesh) on 4 vCPUs.", "r²SCAN single point with band energies, 2 runs (3 atoms, 5×5×5 k-mesh): 2 s (bands at 47 k-points) and 2 s (bands at 9 k-points) on 4 vCPUs (Intel Xeon).", "r²SCAN+SOC single point with band energies (3 atoms, 5×5×5 k-mesh, with a search for the band edges over many further k-points): 8 s on 4 vCPUs (Intel Xeon).", "Together these used 27 vCPU-minutes."]}}